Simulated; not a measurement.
{"formula": "Ti4PSe5", "space_group": "C2/m", "property": "optical response and colour of a metal", "method": {"name": "r²SCAN", "program": "dft", "known_error": "In our tests on 21 metals, its reflectance near 633 nm missed the measured one by 4 percentage points in the median, but by 19 to 28 in copper, TiN and AuAl₂, and in an earlier test by 38 in VN."}, "notes": ["The spectrum is that of independent particles, without local fields or spin–orbit coupling. The free electrons' damping isn't calculated, but taken as 0.1 eV. The transitions between bands are smeared by 0.1 eV, and their lifetimes, which would smooth peaks and dips, are left out.", "A reflectance is a flat surface's at normal incidence, and the colour is that of its mirror reflection in daylight. They and ε are means over polarisations. The film is free-standing and has that mean ε, and the sunlight is AM1.5G. The sphere is far smaller than the wavelength, and a value for a range is a mean over photon energy. The dip is the lowest clear local minimum from 390 to 750 nm, and its place is only rough.", "The lowest plasmon is taken as the first energy at which ε₁ rises through zero with an ε₂ under 2, or under 5 if that zero is sharp. The strongest peak of energy loss can lie far higher. Over 8 eV ε₁ often grazes zero, so the plasmon can be many eV wide, and another zero could have counted. Its energy hasn't been tested against measurement."], "structure": {"cell": {"a": 15.742, "b": 3.549, "c": 7.282, "beta": 101.92}, "sites": [["Ti", "4i", 0.1568, 0, 0.0761], ["Ti", "4i", 0.5006, 0, 0.2318], ["P", "2a", 0, 0, 0], ["Se", "2c", 0, 0, 0.5], ["Se", "4i", 0.3301, 0, 0.1739], ["Se", "4i", 0.3357, 0, 0.6725]], "relaxed_in": "r²SCAN", "starting_structure": "a calculated one from the Alexandria database"}, "values": {"unscreened_plasma_energy_of_free_electrons_eV": 2.32, "least_unscreened_plasma_energy_over_polarisations_eV": 1.35, "polarisation_of_plasmon_and_onset": "in the direction in which the crystal conducts best", "lowest_plasmon_eV": 19.92, "interband_onset_eV": null, "reflectance_percent": {"450 nm": 31, "550 nm": 40, "633 nm": 43, "650 nm": 43}, "permittivity_at_633_nm": {"ε1": 1.9, "ε2": 13}, "dip_in_reflectance": {"wavelength_nm": 440, "reflectance_percent": 30}, "interband_ε2": {"0.5 eV": 12, "0.75 eV": 17, "1 eV": 30, "1.25 eV": 27, "1.5 eV": 18, "2 eV": 12, "3 eV": 8.3, "5 eV": 7.8}, "colour_CIELAB": {"L*": 69, "a*": 0, "b*": 10, "C*": 10}, "sunlight_absorbed_by_an_opaque_piece_percent": 54, "daylight_through_a_10_nm_film_percent": 40, "width_of_hyperbolic_range_eV": 0.07, "absorption_of_a_small_sphere_in_water_um2_per_um3": {"400 to 700 nm": 18, "700 to 1350 nm": 6.9}, "mean_interband_ε2_from_800_to_2500_nm": 22}, "ground_state": {"method": "r²SCAN", "program": "dft", "energy_above_hull_meV_per_atom": 50, "magnetic_order": "none"}, "notes_on_the_results": {"notes": ["The free electrons' plasma energy is 2.32 eV (3.0 along b, 2.3 at 7° from a and 1.3 nearly perpendicular to the ab plane). The plasmon is given for light polarised in the direction in which the crystal conducts best. That polarisation's ε₁ first rises through zero at 0.69 eV, but with an ε₂ of 16 that is too damped to count as a plasmon. The lowest zero that is sharp, or has little loss, is the plasmon at 19.92 eV.", "Up to 8 eV, the mean ε₂ of the transitions between bands has local peaks of 30 at 1.1 eV and 11 at 4.0 eV. For light polarised in the direction in which the crystal conducts best, the ε₂ of the transitions between bands is already over 1 at 0.3 eV, the lowest energy that is looked at, so no onset is given. A clear window, in which it stays under 1 just above the plasmon, is looked for only where the plasmon lies under 5 eV.", "At 633 nm, by axis, ε is −1.3 + 17i along b, 2.9 + 11i at 16° from a and 4.3 + 11i at 28° from c. Depending on the polarisation, the reflectance runs from 36 to 53%, a contrast of 16 points by the unrounded values.", "Between 0.5 and 5 eV, a small sphere of it in water absorbs with its most prominent peak at 2.64 eV, where its cross-section for each volume is 22 μm² per μm³ and ε is 2.5 + 7.8i for the polarisation that absorbs most. By 5 eV that cross-section has risen further, to 59. The sphere's plasmon needs ε₁ near −3.5 and a small ε₂.", "From 0.45 eV to 0.52 eV the crystal is hyperbolic: ε₁ is negative for one polarisation and positive for another, and in both larger in size than ε₂. The loss matters least at 0.48 eV, where ε is −28 + 22i along b and 14 + 9.9i perpendicular to the ab plane. Its lower end is set by the positive ε₁, and just beyond it ε is 11 + 12i perpendicular to the ab plane. Its upper end is set by the negative ε₁, and just beyond it ε is −18 + 19i along b."]}, "run_times": {"this_property": ["r²SCAN single point with independent-particle optics (10 atoms, 288 k-points, 144-point k-mesh for the optics, 145 bands, k·p interpolation between the k-points): 2.5 min on 4 vCPUs (AMD EPYC)."]}}